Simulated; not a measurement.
{"material": "AgNbO₃/PbTiO₃ on AgNbO₃(001)", "family": "junctions of perovskite oxides", "design": {"substrate": "AgNbO3", "face": "001", "first": "AgNbO3", "second": "PbTiO3"}, "junction": "AgNbO₃/PbTiO₃ on AgNbO₃(001)", "structure": "perovskite", "substrate": "AgNbO₃", "face": "(001)", "method": {"program": "dft", "version": "0.2.0 for most permittivities and relaxations of superlattices", "settings": "PAW at 520 eV. Each layer is relaxed in r²SCAN as a strained bulk crystal. Its band edges are those of a dielectric-dependent hybrid, which is PBE0 with its share of exact exchange set once to the inverse of the layer's electronic permittivity in r²SCAN. r²SCAN adds the shifts from a finer k-mesh and from spin–orbit coupling. The potentials at the atoms of an r²SCAN superlattice line up the two layers, whose middles are held while the interfaces relax, and the barriers are the mean of its two interfaces'."}, "check_against_measurements": {"summary": "The barrier for holes was compared with five measured junctions (Schafranek et al., 2011; Treske et al., 2015; Baniecki et al., 2017; Kim et al., 2019; Hoffmann et al., 2026), which are too few for a verdict. Two of the five are photoemission values that their authors think 0.3 and 0.4 eV too small, and two more junctions were left out since laboratories disagree. Its mean error was 0.58 eV in a value, more than the measured values' mean size of 0.34 eV, and 0.43 eV in a change between two junctions, which beats predicting no change (0.73 eV) only through one of the five. Two barriers calculated as 1.1 eV were measured as 0.16 and 0.30 eV, and one calculated as −0.54 eV as 0.15 eV. HSE06, which hadn't been chosen beforehand, did better on the same five, with 0.37 eV in a value and 0.16 eV in a change. The barrier for electrons did worse than predicting no change, with a mean error of 1.2 eV on six junctions, whose values were derived from valence offsets and gaps, or from tunnelling fits that their authors call underestimates (Kim et al., 2017 and 2019; Cho et al., 2021). Alloys and the gaps are unchecked.", "properties": {"barrier for holes": {"bar": "missed, with too few cases, an error in a change of 0.43 eV, against a bar of 0.35 and 0.73 for predicting no change, and an error in a value of 0.58 eV, against a bar of 0.17", "least_change_taken_as_resolved": "0.75 eV"}}, "failed": {"barrier for electrons": "an error in a change of 0.83 eV, against a bar of 0.13 and 0.27 for predicting no change"}}, "warnings": "An alloy is one small ordered cell, the interfaces are undoped, and the atoms don't vibrate. Whether a layer could be grown, or would relax its strain, separate or take another structure, is untested. Each bulk layer keeps a centre of inversion, so a ferroelectric is calculated unpolarised. The superlattice's free planes can polarise. In five junctions with a titanate, barring their moves in the plane changed the r²SCAN line-up by up to 0.05 eV. Relaxed in the DFT code's r²SCAN, eleven alloys' lattice constants lay from 0.1% below to 0.8% above the interpolated ones, so an alloy's strains can be out by that much. Two B cations in equal amounts are in rock-salt order, whose gap may be far from a random alloy's. The layers share an AO plane at one interface and a BO₂ plane at the other, and the barriers are the mean of the two. Those planes leave no charge even where the cations' valences differ, so any electron gas is left out.", "definitions": "The barrier for electrons is the second layer's conduction edge less the first's, and that for holes is the first's valence edge less the second's. Of the four methods, the last is the result, and the only one that the check against measurements speaks of. The substrate only sets the lattice in the plane. Strain is positive under tension, against a lattice that in an alloy is interpolated linearly between calculated ones.", "barriers_from_the_first_layer_into_the_second_eV": {"r²SCAN": {"electrons": 0.398, "holes": -0.073}, "HSE06": {"electrons": 0.621, "holes": -0.497}, "dielectric-dependent hybrid": {"electrons": 0.494, "holes": -0.327}, "that hybrid with spin–orbit coupling": {"electrons": 0.454, "holes": -0.256}}, "calculated_alignment": "staggered (type II)", "layers": [{"material": "AgNbO₃", "is_an_ordered_model_of_an_alloy": false, "strains_along_the_cell_vectors_in_the_plane_percent": [0.0, 0.0], "principal_strains_in_the_plane_percent": [-0.0, -0.0], "strain_along_the_growth_percent": 0.13, "mean_bonds_A": {"Nb–O": 1.994}, "mean_B_O_B_angles_degrees": {"in the plane": 159.8, "across the plane": 162.0}, "electronic_permittivity_r2scan": 7.18, "share_of_exact_exchange": 0.139, "orbitals_of_the_edges_r2scan": {"valence": {"O 2p": 0.429, "Ag 4d": 0.57}, "conduction": {"Nb 4d": 0.999}}, "gap_eV": {"r²SCAN": 1.54, "HSE06": 2.551, "dielectric-dependent hybrid": 2.328, "that hybrid with spin–orbit coupling": 2.263}, "structure_before_relaxing_A": {"symbols": ["O", "O", "O", "O", "O", "O", "O", "O", "O", "O", "O", "O", "Nb", "Nb", "Nb", "Nb", "Ag", "Ag", "Ag", "Ag"], "cell": [[5.555, 0.0, 0.0], [0.0, 5.555, 0.0], [0.0, 0.0, 7.856]], "positions": [[1.249875, 1.527625, -0.196399], [4.027375, 1.249875, 0.196399], [1.527625, 4.305125, -0.196399], [4.305125, 4.027375, 0.196399], [0.277752, 0.0, 1.964], [2.499748, 2.7775, 1.964], [1.249875, 1.527625, 4.124399], [4.027375, 1.249875, 3.731601], [1.527625, 4.305125, 4.124399], [4.305125, 4.027375, 3.731601], [-0.277752, 0.0, 5.892], [3.055252, 2.7775, 5.892], [0.0, 0.0, 0.0], [2.7775, 2.7775, 0.0], [0.0, 0.0, 3.928], [2.7775, 2.7775, 3.928], [2.7775, 0.0, 1.964], [0.0, 2.7775, 1.964], [2.7775, 0.0, 5.892], [0.0, 2.7775, 5.892]]}, "structure_after_relaxing_A": {"symbols": ["O", "O", "O", "O", "O", "O", "O", "O", "O", "O", "O", "O", "Nb", "Nb", "Nb", "Nb", "Ag", "Ag", "Ag", "Ag"], "cell": [[5.555, 0.0, 0.0], [0.0, 5.555, 0.0], [0.0, 0.0, 7.865881]], "positions": [[1.192891, 1.581412, 7.648283], [3.970391, 1.196088, 0.217598], [1.584609, 4.358912, 7.648283], [4.362109, 3.973588, 0.217598], [0.306231, 0.05318, 1.96647], [2.471269, 2.83068, 1.96647], [1.192891, 1.581412, 4.150538], [3.970391, 1.196088, 3.715343], [1.584609, 4.358912, 4.150538], [4.362109, 3.973588, 3.715343], [5.248769, -0.05318, 5.899411], [3.083731, 2.72432, 5.899411], [0.0, -0.0, 0.0], [2.7775, 2.7775, 0.0], [0.0, -0.0, 3.932941], [2.7775, 2.7775, 3.932941], [2.779173, -0.045873, 1.96647], [-0.001673, 2.731627, 1.96647], [2.775827, 0.045873, 5.899411], [0.001673, 2.823373, 5.899411]]}}, {"material": "PbTiO₃", "is_an_ordered_model_of_an_alloy": false, "strains_along_the_cell_vectors_in_the_plane_percent": [-0.16, -0.16], "principal_strains_in_the_plane_percent": [-0.16, -0.16], "strain_along_the_growth_percent": 0.09, "mean_bonds_A": {"Ti–O": 1.968}, "mean_B_O_B_angles_degrees": {"in the plane": 175.2, "across the plane": 173.3}, "electronic_permittivity_r2scan": 7.58, "share_of_exact_exchange": 0.132, "orbitals_of_the_edges_r2scan": {"valence": {"O 2p": 0.734, "Pb 6s": 0.265}, "conduction": {"Ti 3d": 0.999}}, "gap_eV": {"r²SCAN": 1.865, "HSE06": 2.675, "dielectric-dependent hybrid": 2.495, "that hybrid with spin–orbit coupling": 2.46}, "structure_before_relaxing_A": {"symbols": ["O", "O", "O", "O", "O", "O", "O", "O", "O", "O", "O", "O", "Ti", "Ti", "Ti", "Ti", "Pb", "Pb", "Pb", "Pb"], "cell": [[5.555, 0.0, 0.0], [0.0, 5.555, 0.0], [0.0, 0.0, 7.876647]], "positions": [[1.249875, 1.527625, -0.196908], [4.027375, 1.249875, 0.196908], [1.527625, 4.305125, -0.196908], [4.305125, 4.027375, 0.196908], [0.277761, 0.0, 1.969162], [2.499739, 2.7775, 1.969162], [1.249875, 1.527625, 4.135232], [4.027375, 1.249875, 3.741415], [1.527625, 4.305125, 4.135232], [4.305125, 4.027375, 3.741415], [-0.277761, 0.0, 5.907485], [3.055261, 2.7775, 5.907485], [0.0, 0.0, 0.0], [2.7775, 2.7775, 0.0], [0.0, 0.0, 3.938323], [2.7775, 2.7775, 3.938323], [2.7775, 0.0, 1.969162], [0.0, 2.7775, 1.969162], [2.7775, 0.0, 5.907485], [0.0, 2.7775, 5.907485]]}, "structure_after_relaxing_A": {"symbols": ["O", "O", "O", "O", "O", "O", "O", "O", "O", "O", "O", "O", "Ti", "Ti", "Ti", "Ti", "Pb", "Pb", "Pb", "Pb"], "cell": [[5.555, 0.0, 0.0], [0.0, 5.555, 0.0], [0.0, 0.0, 7.876065]], "positions": [[1.383643, 1.393867, 7.793736], [4.161143, 1.383633, 0.082329], [1.393857, 4.171367, 7.793736], [4.171357, 4.161133, 0.082329], [0.11463, 0.000285, 1.969016], [2.66287, 2.777785, 1.969016], [1.383643, 1.393867, 4.020361], [4.161143, 1.383633, 3.855703], [1.393857, 4.171367, 4.020361], [4.171357, 4.161133, 3.855703], [5.44037, -0.000285, 5.907048], [2.89213, 2.777215, 5.907048], [0.0, -0.0, 0.0], [2.7775, 2.7775, 0.0], [0.0, -0.0, 3.938032], [2.7775, 2.7775, 3.938032], [2.780663, -0.000348, 1.969016], [-0.003163, 2.777152, 1.969016], [2.774337, 0.000348, 5.907048], [0.003163, 2.777848, 5.907048]]}}], "superlattice": {"thicknesses_A": {"AgNbO₃": 21.6, "PbTiO₃": 25.6}, "atoms_held": [1, 3, 6, 8, 11, 14, 17, 20, 23, 26, 29, 31, 34, 36, 39, 42, 45, 48, 51, 53, 56, 59, 63, 66, 70, 73, 76, 79, 82, 85, 89, 92, 95, 98, 102, 105, 108, 111, 115, 118], "structure_before_relaxing_A": {"symbols": ["O", "O", "O", "O", "O", "O", "O", "O", "O", "O", "O", "O", "O", "O", "O", "O", "O", "O", "O", "O", "O", "O", "O", "O", "O", "O", "O", "O", "O", "O", "O", "O", "O", "Nb", "Nb", "Nb", "Nb", "Nb", "Nb", "Nb", "Nb", "Nb", "Nb", "Nb", "Ag", "Ag", "Ag", "Ag", "Ag", "Ag", "Ag", "Ag", "Ag", "Ag", "Ag", "O", "O", "O", "O", "O", "O", "O", "O", "O", "O", "O", "O", "O", "O", "O", "O", "O", "O", "O", "O", "O", "O", "O", "O", "O", "O", "O", "O", "O", "O", "O", "O", "O", "O", "O", "O", "O", "O", "O", "Ti", "Ti", "Ti", "Ti", "Ti", "Ti", "Ti", "Ti", "Ti", "Ti", "Ti", "Ti", "Ti", "Pb", "Pb", "Pb", "Pb", "Pb", "Pb", "Pb", "Pb", "Pb", "Pb", "Pb", "Pb", "Pb"], "cell": [[5.555, 0.0, 0.0], [0.0, 5.555, 0.0], [0.0, 0.0, 47.228384]], "positions": [[1.192891, 1.581412, 47.010786], [1.192891, 1.581412, 7.648283], [1.192891, 1.581412, 15.514164], [3.970391, 1.196088, 8.083479], [3.970391, 1.196088, 15.94936], [1.584609, 4.358912, 47.010786], [1.584609, 4.358912, 7.648283], [1.584609, 4.358912, 15.514164], [4.362109, 3.973588, 8.083479], [4.362109, 3.973588, 15.94936], [0.306231, 0.05318, 1.96647], [0.306231, 0.05318, 9.832351], [0.306231, 0.05318, 17.698232], [2.471269, 2.83068, 1.96647], [2.471269, 2.83068, 9.832351], [2.471269, 2.83068, 17.698232], [1.192891, 1.581412, 4.150538], [1.192891, 1.581412, 12.016419], [1.192891, 1.581412, 19.8823], [3.970391, 1.196088, 3.715343], [3.970391, 1.196088, 11.581224], [3.970391, 1.196088, 19.447105], [1.584609, 4.358912, 4.150538], [1.584609, 4.358912, 12.016419], [1.584609, 4.358912, 19.8823], [4.362109, 3.973588, 3.715343], [4.362109, 3.973588, 11.581224], [4.362109, 3.973588, 19.447105], [5.248769, 5.50182, 5.899411], [5.248769, 5.50182, 13.765292], [3.083731, 2.72432, 5.899411], [3.083731, 2.72432, 13.765292], [3.083731, 2.72432, 21.631173], [0.0, 0.0, -0.0], [0.0, 0.0, 7.865881], [0.0, 0.0, 15.731762], [2.7775, 2.7775, 7.865881], [2.7775, 2.7775, 15.731762], [0.0, 0.0, 3.932941], [0.0, 0.0, 11.798822], [0.0, 0.0, 19.664703], [2.7775, 2.7775, 3.932941], [2.7775, 2.7775, 11.798822], [2.7775, 2.7775, 19.664703], [2.779173, 5.509127, 1.96647], [2.779173, 5.509127, 9.832351], [2.779173, 5.509127, 17.698232], [5.553327, 2.731627, 1.96647], [5.553327, 2.731627, 9.832351], [5.553327, 2.731627, 17.698232], [2.775827, 0.045873, 5.899411], [2.775827, 0.045873, 13.765292], [0.001673, 2.823373, 5.899411], [0.001673, 2.823373, 13.765292], [0.001673, 2.823373, 21.631173], [1.383643, 1.393867, 23.51786], [1.383643, 1.393867, 31.393925], [1.383643, 1.393867, 39.26999], [4.161143, 1.383633, 23.682518], [4.161143, 1.383633, 31.558583], [4.161143, 1.383633, 39.434648], [4.161143, 1.383633, 0.082329], [1.393857, 4.171367, 23.51786], [1.393857, 4.171367, 31.393925], [1.393857, 4.171367, 39.26999], [4.171357, 4.161133, 23.682518], [4.171357, 4.161133, 31.558583], [4.171357, 4.161133, 39.434648], [4.171357, 4.161133, 0.082329], [0.11463, 0.000285, 25.569205], [0.11463, 0.000285, 33.44527], [0.11463, 0.000285, 41.321335], [2.66287, 2.777785, 25.569205], [2.66287, 2.777785, 33.44527], [2.66287, 2.777785, 41.321335], [1.383643, 1.393867, 27.62055], [1.383643, 1.393867, 35.496615], [1.383643, 1.393867, 43.37268], [4.161143, 1.383633, 27.455892], [4.161143, 1.383633, 35.331957], [4.161143, 1.383633, 43.208022], [1.393857, 4.171367, 27.62055], [1.393857, 4.171367, 35.496615], [1.393857, 4.171367, 43.37268], [4.171357, 4.161133, 27.455892], [4.171357, 4.161133, 35.331957], [4.171357, 4.161133, 43.208022], [5.44037, 5.554715, 21.631172], [5.44037, 5.554715, 29.507237], [5.44037, 5.554715, 37.383302], [5.44037, 5.554715, 45.259367], [2.89213, 2.777215, 29.507237], [2.89213, 2.777215, 37.383302], [2.89213, 2.777215, 45.259367], [0.0, 0.0, 23.600189], [0.0, 0.0, 31.476254], [0.0, 0.0, 39.352319], [2.7775, 2.7775, 23.600189], [2.7775, 2.7775, 31.476254], [2.7775, 2.7775, 39.352319], [2.7775, 2.7775, 0.0], [0.0, 0.0, 27.538221], [0.0, 0.0, 35.414286], [0.0, 0.0, 43.290351], [2.7775, 2.7775, 27.538221], [2.7775, 2.7775, 35.414286], [2.7775, 2.7775, 43.290351], [2.780663, 5.554652, 25.569205], [2.780663, 5.554652, 33.44527], [2.780663, 5.554652, 41.321335], [5.551837, 2.777152, 25.569205], [5.551837, 2.777152, 33.44527], [5.551837, 2.777152, 41.321335], [2.774337, 0.000348, 21.631172], [2.774337, 0.000348, 29.507237], [2.774337, 0.000348, 37.383302], [2.774337, 0.000348, 45.259367], [0.003163, 2.777848, 29.507237], [0.003163, 2.777848, 37.383302], [0.003163, 2.777848, 45.259367]]}, "structure_after_relaxing_A": {"symbols": ["O", "O", "O", "O", "O", "O", "O", "O", "O", "O", "O", "O", "O", "O", "O", "O", "O", "O", "O", "O", "O", "O", "O", "O", "O", "O", "O", "O", "O", "O", "O", "O", "O", "Nb", "Nb", "Nb", "Nb", "Nb", "Nb", "Nb", "Nb", "Nb", "Nb", "Nb", "Ag", "Ag", "Ag", "Ag", "Ag", "Ag", "Ag", "Ag", "Ag", "Ag", "Ag", "O", "O", "O", "O", "O", "O", "O", "O", "O", "O", "O", "O", "O", "O", "O", "O", "O", "O", "O", "O", "O", "O", "O", "O", "O", "O", "O", "O", "O", "O", "O", "O", "O", "O", "O", "O", "O", "O", "O", "Ti", "Ti", "Ti", "Ti", "Ti", "Ti", "Ti", "Ti", "Ti", "Ti", "Ti", "Ti", "Ti", "Pb", "Pb", "Pb", "Pb", "Pb", "Pb", "Pb", "Pb", "Pb", "Pb", "Pb", "Pb", "Pb"], "cell": [[5.555, 0.0, 0.0], [0.0, 5.555, 0.0], [0.0, 0.0, 47.228384]], "positions": [[1.503683, 1.353315, 47.067148], [1.192891, 1.581412, 7.648283], [1.158195, 1.616643, 15.500557], [3.970391, 1.196088, 8.083479], [3.925794, 1.130618, 15.901538], [1.288329, 4.119372, 47.066629], [1.584609, 4.358912, 7.648283], [1.600621, 4.370501, 15.546155], [4.362109, 3.973588, 8.083479], [4.385246, 3.935139, 15.96028], [0.277969, 0.047292, 2.007198], [0.306231, 0.05318, 9.832351], [0.235071, 0.1039, 17.684589], [2.500735, 2.830224, 1.981344], [2.471269, 2.83068, 9.832351], [2.491399, 2.749236, 17.686628], [1.165694, 1.621474, 4.157314], [1.192891, 1.581412, 12.016419], [1.139326, 1.623004, 19.894183], [3.938235, 1.12352, 3.730761], [3.970391, 1.196088, 11.581224], [3.887439, 1.126461, 19.541059], [1.634736, 4.389425, 4.157695], [1.584609, 4.358912, 12.016419], [1.602144, 4.395474, 19.743587], [4.429186, 3.916919, 3.727552], [4.362109, 3.973588, 11.581224], [4.381941, 3.93982, 19.461943], [5.237999, 5.49015, 5.908455], [5.248769, 5.50182, 13.765292], [3.074544, 2.72175, 5.903368], [3.083731, 2.72432, 13.765292], [2.954781, 2.771103, 21.60956], [0.005233, -0.074084, 0.099764], [0.0, 0.0, 7.865881], [0.152228, 0.033871, 15.699706], [2.7775, 2.7775, 7.865881], [2.941221, 2.742329, 15.752802], [0.183583, 0.023527, 4.009945], [0.0, 0.0, 11.798822], [0.00198, 0.153828, 19.659739], [2.968088, 2.735808, 3.890302], [2.7775, 2.7775, 11.798822], [2.815822, 2.921552, 19.648635], [2.815882, 5.495524, 1.943863], [2.779173, 5.509127, 9.832351], [2.788181, 5.512892, 17.67708], [5.612837, 2.774527, 1.917681], [5.553327, 2.731627, 9.832351], [5.639589, 2.82344, 17.706985], [2.816268, 0.021452, 5.925978], [2.775827, 0.045873, 13.765292], [0.038122, 2.85107, 5.915609], [0.001673, 2.823373, 13.765292], [0.053022, 2.886962, 21.775989], [1.296775, 1.4155, 23.47777], [1.383643, 1.393867, 31.393925], [1.370915, 1.460261, 39.270416], [4.047193, 1.308849, 23.665591], [4.161143, 1.383633, 31.558583], [4.179767, 1.451007, 39.420798], [4.305241, 1.618304, 0.133959], [1.373873, 4.182481, 23.573632], [1.393857, 4.171367, 31.393925], [1.40656, 4.239846, 39.269469], [4.133201, 4.146602, 23.709184], [4.171357, 4.161133, 31.558583], [4.157375, 4.229626, 39.416876], [4.013101, 4.378595, 0.12583], [-0.000361, -0.010794, 25.565009], [0.11463, 0.000285, 33.44527], [0.104084, 0.096593, 41.323638], [2.629019, 2.704396, 25.566579], [2.66287, 2.777785, 33.44527], [2.677206, 2.88265, 41.320139], [1.34752, 1.367193, 27.622027], [1.383643, 1.393867, 35.496615], [1.381012, 1.461415, 43.367742], [4.102701, 1.349773, 27.49721], [4.161143, 1.383633, 35.331957], [4.198789, 1.481946, 43.208446], [1.3078, 4.111346, 27.582274], [1.393857, 4.171367, 35.496615], [1.396988, 4.243272, 43.370578], [4.111983, 4.158265, 27.478525], [4.171357, 4.161133, 35.331957], [4.141671, 4.259551, 43.213178], [5.36117, 5.455769, 21.610626], [5.417412, 5.515185, 29.508358], [5.44037, 5.554715, 37.383302], [5.403076, 5.669242, 45.268546], [2.814673, 2.754808, 29.506175], [2.89213, 2.777215, 37.383302], [2.932672, 2.883754, 45.264201], [0.081091, 0.067792, 23.597438], [0.0, 0.0, 31.476254], [-0.004553, -0.089747, 39.338949], [2.863025, 2.872039, 23.606792], [2.7775, 2.7775, 31.476254], [2.780261, 2.685663, 39.356274], [2.770443, 2.671782, 0.08412], [0.089843, 0.058865, 27.544403], [0.0, 0.0, 35.414286], [-0.005931, -0.106224, 43.274777], [2.870949, 2.83484, 27.543386], [2.7775, 2.7775, 35.414286], [2.778361, 2.665179, 43.319874], [2.960876, 5.699006, 25.586652], [2.780663, 5.554652, 33.44527], [2.767631, 5.341054, 41.315551], [5.72934, 2.921443, 25.548731], [5.551837, 2.777152, 33.44527], [5.561211, 2.572869, 41.315638], [2.848676, 0.158947, 21.795076], [2.887787, 0.088812, 29.512678], [2.774337, 0.000348, 37.383302], [2.782167, -0.204165, 45.238541], [0.129298, 2.865313, 29.512572], [0.003163, 2.777848, 37.383302], [-0.029242, 2.590945, 45.241475]]}}, "run_times": ["r²SCAN relaxation of a strained layer in the DFT code, 4 runs (20 atoms): 25 to 41 s each on 16 vCPUs (AMD EPYC, Intel Xeon).", "r²SCAN bands and permittivity of a strained layer in the DFT code, 2 runs (20 atoms): 59 to 60 s each on 16 vCPUs (AMD EPYC).", "r²SCAN, HSE06, dielectric-dependent hybrid and spin–orbit levels of a strained layer in the DFT code, 2 runs (20 atoms): 90 to 115 s each on 16 vCPUs (AMD EPYC).", "r²SCAN relaxation of the superlattice (120 atoms): 422 s on 16 vCPUs (AMD EPYC)."]}